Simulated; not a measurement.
{"formula": "BaTiOF4", "space_group": "Pbcm", "property": "large polarons", "method": {"name": "r²SCAN, by Fröhlich's model and Feynman's solution of it, from the band masses, the Born charges and the vibrations at Γ", "program": "dft", "known_error": "In our tests on six simple semiconductors and halides, the electrons' coupling lay within 20% of the value that follows from measurements in five (listed by Devreese, arXiv:cond-mat/0004497) and was half of it in CuCl (whose measured phonon we took from memory), and holes, edges of d or f bands and compounds of Pb, Bi or Po weren't tested."}, "notes": ["Masses are in electron masses, at the polar phonons' energy from each band edge, and α is the Fröhlich coupling. The model leaves out short-range forces, which can trap a carrier whatever its α.", "Here k is in the reciprocal vectors of the cell that is given.", "The remaining notes are on the crystal's structure and ground state.", "In a wide-gap oxide of Ti, V, Nb, Ta, Mo or W, the gap in r²SCAN is typically 0 to 15% below the measured edge of absorption, by our tests."], "structure": {"cell": {"a": 5.152, "b": 13.741, "c": 5.532}, "sites": [["Ba", "4d", 0.2415, 0.0932, 0.25], ["Ti", "4d", 0.186, 0.8232, 0.25], ["O", "4c", 0.9533, 0.25, 0], ["F", "4d", 0.1023, 0.4134, 0.25], ["F", "4d", 0.4905, 0.2647, 0.25], ["F", "8e", 0.3188, 0.5816, 0.5126]], "relaxed_in": "r²SCAN", "starting_structure": "a measured one from the Crystallography Open Database"}, "values": {"electron_frohlich_coupling": null, "electron_polaron_binding_meV": null, "electron_polaron_mass_m_e": null, "hole_frohlich_coupling": 9.08, "hole_polaron_binding_meV": null, "hole_polaron_mass_m_e": null, "mean_longitudinal_polar_phonon_meV": 54}, "ground_state": {"method": "r²SCAN", "program": "dft", "energy_above_hull_meV_per_atom": 0, "magnetic_order": "none"}, "notes_on_the_results": {"notes": ["ε∞ is 3.01 and ε₀ is 15.6, and 1/ε∞ − 1/ε₀, as a mean over directions, is 0.265. The longitudinal polar modes that screen most lie between 20 and 93 meV. One mean stands for them only roughly.", "Electrons, at Γ: by our interpolation, one of their bands is flat, or curves the other way, in some direction, so no mass is given, and the model isn't applied.", "Holes, at a point near k = (0.2, 0, 0): the conductivity mass is 2.7, and α uses ⟨√m⟩² = 3.9. Summed over the polar modes, α is 9.08, and with a mean phonon of 51 meV the length √(ħ/2mω) is 4.3 Å. The polaron is bound by 598 meV, and its mass is 380. With the band's anisotropy, the coupling adds to the polaron's mass, to first order, as α = 13.39 would in a round band. By direction and band, the masses run from about 1.0 to 30 or more, so one mass stands for them only roughly. The polaron's binding and mass count as no value, since so strongly coupled a carrier may well trap itself and hop, which a large polaron's model doesn't describe.", "Each band within 0.12 eV of an edge is calculated out to 0.4 Å⁻¹ from it, and interpolated smoothly between the calculated directions. The conductivity mass is from the carriers' mean squared speed in those bands, by Boltzmann's weights. Their kT is set to two fifths of the phonons' energy, so that a parabolic band's current would be carried at that energy.", "For the coupling and the range of masses, a band is taken as a parabola in each direction, which understates α and the polaron's mass where it flattens further out. Where it doesn't reach the phonons' energy, the parabola is fitted where it comes nearest to that, and is rough. In the coupling, a split-off band counts by its Boltzmann factor at 300 K, or is left out if it's over 0.04 eV away and flat in some direction. A polaron's mass is the conductivity mass times the factor that Feynman's whole solution gives for the ellipsoid that best fits its band."]}, "run_times": {"this_property": ["r²SCAN DFPT Γ-point phonons, permittivity and Born charges with their ground state (28 atoms, 24 k-points, further k-points of its own for the field's response): 90 s on 16 vCPUs (AMD EPYC).", "r²SCAN single point with band energies, 2 runs (28 atoms, 24 k-points): 14 s (bands at 56 k-points) and 24 s (bands at 98 k-points) on 16 vCPUs (AMD EPYC).", "r²SCAN single point with band energies, 3 runs (28 atoms, 24 k-points): from 21 s (bands at 7 k-points) to 74 s (bands at 169 k-points) on 4 vCPUs, summing to 2.2 min.", "Together these used 43 vCPU-minutes."]}}